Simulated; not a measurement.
{"formula": "FeAl2O4", "space_group": "I4_1/amd", "property": "lattice thermal conductivity", "of": {"temperature_K": 600}, "method": {"name": "the phonons' Boltzmann equation with three-phonon, four-phonon and isotope scattering but none by spins, and wave-like tunnelling between branches, on forces from r²SCAN+U", "program": "The DFT code, phono3py 4.13 and FourPhonon 1.3, with our own scripts for the force constants", "known_error": "In our test of r²SCAN near 300 K on 44 crystals that are bonded in three dimensions, it lay typically 13% above single crystals' measured values and 50% above polycrystals', and one in ten was off by a factor of 2. None of those was a metal or a magnet, or held hydrogen."}, "notes": ["The crystal is taken as perfectly ordered, and any mixing of its elements on one kind of site, as in a solid solution, would usually lower the conductivity, and greatly if their masses differ widely.", "The conductivity is a mean over directions, for the perfect lattice as it is at 0 K, whether or not that survives to this temperature.", "The force constants were fitted to the forces in 72 randomly displaced supercells, with Born charges found by perturbation theory with PBEsol+U, on the crystal as relaxed in that, with a U of 3.5 eV on Fe.", "The forces are those of the antiferromagnetic state that was calculated, at 0 K. Heat that the spins carry is left out, and so is their scattering of phonons. That scattering would lower the lattice's part, above all where the spins are disordered. In our test at 300 K, MnF₂, MnO and MnTe, and NiO and Fe₂O₃ with a U, came out at 0.7 to 1.4 times their measured conductivities, but Cr₂O₃ at 3.4 times.", "The strongest bonds set the cubic forces' share, which says little of a loosely held atom.", "The carriers' medians are weighted by the heat that each mode carries, and that of the free path needn't be the product of the other two. These medians follow whichever modes still carry the heat, so more scattering can raise them.", "Branches are counted from the lowest at each wavevector.", "The phonons' mesh has 490 wavevectors, and a listed mode's share of the heat is that of all its equivalent wavevectors together. The modes nearest Γ also stand for the longer waves that the mesh misses, so their shares, and those of the lowest frequencies, depend on the mesh.", "Tunnelling between branches is in the conductivity, and is left out of the shares of the heat and of the medians.", "The grains' walls are taken to scatter every phonon. The values by axis within one grain have the bulk crystal's tunnelling.", "The heat capacity and the diffusivity too are the vibrations' alone.", "Wavevectors q are in the reciprocal axes of the conventional cell.", "The remaining notes are on the crystal's structure and ground state.", "In our tests on oxides, the gap in r²SCAN with a U missed measured ones by 0.5 eV on average, and was about as often too wide as too narrow.", "r²SCAN+U can choose the wrong magnetic order, or give one to a crystal that really has none.", "With a U, an order of the d orbitals can distort a crystal far more than it really does."], "caution": "The crystal's structure or ground state is in some doubt; see the notes after the results.", "structure": {"origin_choice": 2, "cell": {"a": 5.716, "c": 8.294}, "sites": [["Fe", "4a", 0, 0.75, 0.125], ["Al", "8d", 0, 0, 0.5], ["O", "16h", 0, 0.0284, 0.2682]], "relaxed_in": "r²SCAN+U (U = 2.5 eV on Fe)", "starting_structure": "a calculated one from the Materials Project"}, "values": {"conductivity_W_per_m_K": 6.8, "conductivity_by_axis_W_per_m_K": {"a": 7.1, "b": 7.1, "c": 6.1}, "isotopically_pure_conductivity_W_per_m_K": 6.8, "conductivity_in_100_nm_grains_W_per_m_K": 5.3, "conductivity_by_axis_within_one_100_nm_grain_W_per_m_K": {"a": 5.6, "b": 5.6, "c": 4.7}, "frequency_below_which_heat_is_carried_in_100_nm_grains_cm-1": {"50%": 117, "90%": 428}, "percent_of_heat_by_the_lowest_three_branches_in_100_nm_grains": 58, "lattice_thermal_diffusivity_mm2_per_s": 1.8, "isochoric_heat_capacity_MJ_per_m3_K": 3.86, "heat_carriers": {"median_free_path_nm": 17, "median_speed_km_per_s": 4.1, "median_lifetime_ps": 3.9, "percent_of_heat_capacity_that_carries_half_the_heat": 0.78}, "frequency_below_which_heat_is_carried_cm-1": {"50%": 97, "90%": 353}, "percent_of_heat_by_frequency_cm-1": {"0 to 50": 18, "50 to 100": 33, "100 to 150": 17, "150 to 200": 6, "200 to 250": 4, "250 to 300": 6, "300 to 350": 5, "350 to 400": 2, "400 to 450": 3, "450 to 500": 2, "over 500": 4}, "percent_of_heat_by_branch": {"1": 20, "2": 26, "3": 22, "4": 2, "5": 3, "6": 2, "7 to 42": 25}, "modes_that_carry_the_most_heat": [{"branch": 3, "at": "q = (1/7, 0, 0)", "equivalent_wavevectors": 4, "frequency_cm-1": 74, "speed_km_per_s": 8.5, "lifetime_ps": 14, "percent_of_heat": 8.0}, {"branch": 2, "at": "q = (1/7, 0, 0)", "equivalent_wavevectors": 4, "frequency_cm-1": 44, "speed_km_per_s": 5.2, "lifetime_ps": 27, "percent_of_heat": 6.0}, {"branch": 3, "at": "q = (1/7, 0, 1/5)", "equivalent_wavevectors": 8, "frequency_cm-1": 103, "speed_km_per_s": 8.0, "lifetime_ps": 4.1, "percent_of_heat": 3.6}, {"branch": 2, "at": "q = (1/7, 0, 1/5)", "equivalent_wavevectors": 8, "frequency_cm-1": 49, "speed_km_per_s": 4.0, "lifetime_ps": 14, "percent_of_heat": 3.0}, {"branch": 3, "at": "q = (0, 0, 1/5)", "equivalent_wavevectors": 2, "frequency_cm-1": 68, "speed_km_per_s": 8.3, "lifetime_ps": 10, "percent_of_heat": 2.7}, {"branch": 1, "at": "q = (0, 0, 1/5)", "equivalent_wavevectors": 2, "frequency_cm-1": 42, "speed_km_per_s": 5.0, "lifetime_ps": 28, "percent_of_heat": 2.7}, {"branch": 2, "at": "q = (0, 0, 1/5)", "equivalent_wavevectors": 2, "frequency_cm-1": 42, "speed_km_per_s": 5.0, "lifetime_ps": 28, "percent_of_heat": 2.7}, {"branch": 2, "at": "q = (1/7, 1/7, 0)", "equivalent_wavevectors": 4, "frequency_cm-1": 63, "speed_km_per_s": 4.9, "lifetime_ps": 15, "percent_of_heat": 2.5}], "heat_capacity_weighted_anharmonic_linewidth_percent_of_frequency": 3.2, "cubic_forces_at_classical_thermal_displacements_percent_of_harmonic": 18, "four_phonon_percent_of_heat_carrying_phonons_scattering": 12, "tunnelling_percent_of_conductivity": 14}, "ground_state": {"method": "r²SCAN+U", "program": "dft", "energy_above_hull_meV_per_atom": 0, "magnetic_order": "antiferromagnetic"}, "notes_on_the_results": {"notes": ["The conductivity would be 13% higher without four-phonon scattering, and unchanged in the relaxation-time approximation.", "Our own correction for the longest sound waves, which phono3py's mesh samples poorly, gives 14% of the conductivity.", "Tunnelling isn't calculated again for the mean values without four-phonon scattering, with one isotope of each element and in grains, but is held at 0.97 W/(m K).", "By the fitted force constants, the lowest optical mode at Γ is 175 cm⁻¹, moving the atoms mostly perpendicular to c, with 96% of its kinetic energy on Fe; and the lowest mode of the waves that double the cell, at q = (1/2, 0, 1/2), is 91 cm⁻¹, moving the atoms mostly perpendicular to c, with 45% of its kinetic energy on Fe, 28% on O and 27% on Al.", "A separate calculation of its harmonic spectrum, by frozen waves, found no imaginary mode at its own wavevectors.", "The remaining notes are on the crystal's structure and ground state.", "The crystal's relaxation began in space group Fd-3m with 14 atoms in the primitive cell, and didn't keep that symmetry.", "The lowest calculated mixture of competing phases rests on the fitted energy of Fe, with which that metal's compounds are usually off by 0.1 eV for each of its atoms, and seldom by over 0.3. Alloys and other metal-rich compounds of Fe are left out in r²SCAN+U, and one of them might lower the mixture."]}, "run_times": {"this_property": ["Drawing of randomly displaced supercells: 1 s on 4 vCPUs (AMD EPYC).", "r²SCAN+U single point, 76 runs (spin-polarised): from 15 s (42 atoms, 9 k-points) to 75 s (70 atoms, 6 k-points) on 16 vCPUs, summing to 40 min.", "PBEsol+U single point, 4 runs (14 atoms, 75 k-points, spin-polarised): from 4 s (light settings) to 6 s on 4 vCPUs (AMD EPYC), summing to 20 s.", "PBEsol+U search for the lowest filling of the orbitals, 2 runs (14 atoms, 16 k-points, spin-polarised, light settings): 4 to 5 s each on 4 vCPUs (AMD EPYC).", "PBEsol+U relaxation (14 atoms, 75 k-points, spin-polarised, 5 steps): 9 s on 4 vCPUs (AMD EPYC).", "PBEsol+U relaxation (14 atoms, 7×7×7 k-mesh, spin-polarised, 2 steps): 9 s on 16 vCPUs (AMD EPYC).", "PBEsol+U single point with band energies, 3 runs (14 atoms, 7×7×7 k-mesh, spin-polarised): from 12 s (bands at 21 k-points) to 22 s (bands at 13 k-points) on 4 vCPUs (AMD EPYC), summing to 49 s.", "PBEsol+U DFPT permittivity and Born charges with their ground state (14 atoms, 5×5×5 k-mesh, 6×6×6 k-mesh for the field's response in a reduced basis, 8×8×8 k-mesh for the sum of the electric susceptibility, spin-polarised): 1.9 min on 16 vCPUs (AMD EPYC).", "phono3py and FourPhonon, phonon Boltzmann transport with three-phonon scattering and randomly sampled four-phonon processes, after a fit of force constants to given forces (14 atoms, 490 three-phonon q-points): 2.2 min on 16 vCPUs (Intel Xeon).", "Together these used 12 vCPU-hours."]}}